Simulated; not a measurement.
{"property": "migration barrier of a dopant or an impurity", "host": "CoSi2", "host_structure": "fluorite-type", "guest": "W", "defect": "W on a site of Co, paired with a vacancy of Co", "definition": "The highest point of the lowest path that was found on which the guest can travel without end in at least one direction, counted from the defect's lowest form (a form is a relaxed local minimum). As for diffusion in equilibrium, the path needn't pass through that form, though a guest that starts there has to get out of it first. Only paths on which the vacancy stays within 5.2 Å of the guest's site count, so the path has any way that the vacancy needs round the guest as well as their exchange. At most one host atom may be on a site of another element, and it has to stay near the guest. It leaves out the energy to form the vacancy.", "method": "Plane-wave PAW DFT in our DFT code, on the host's r²SCAN lattice, with the supercell fixed and all atoms free. Forms were relaxed from many starts and joined by climbing-image elastic bands, in r²SCAN at 420 eV, in 96 sites with 2×2×2 k-points. In all it took 38 relaxations and 55 bands in r²SCAN. r²SCAN's barrier is from single points on the deciding structures, at 520 eV with 5×5×5 k-points. It has no spin polarisation. There is no zero-point, thermal, spin–orbit or added dispersion term.", "known_errors": "r²SCAN missed 10 measured activation energies of solutes in Cu and Al by 0.23 eV on average (at worst 0.56 too low). No other host was checked. The search can miss a lower form or path. A second one, with other random starts and twice the effort, moved 3 of 97 barriers by over 0.1 eV. VASP, on the same structures, came within 0.02 eV of 18 r²SCAN barriers of closed-shell defects in hosts with a gap, on average, and 0.11 at worst.", "migration_barrier_eV": {"r2SCAN": 2.68}, "r2SCAN_barrier_is_for_travel": "in all three dimensions", "highest_hop_in_which_the_guest_moves": {"top_over_the_lowest_form_eV": {"r2SCAN": 2.48}, "top_over_its_own_lower_end_in_r2SCAN_as_relaxed_eV": 2.29}, "directions": {"about": "These are r²SCAN's as relaxed, and those by extent count from form A. Directions and planes are in the conventional cell, and stand for their equivalents, which together may span more dimensions than one path does. All but the lowest had a lighter search, and so are upper bounds.", "r2SCAN_barriers_by_extent_of_travel_eV": {"in all three dimensions": 2.74}}, "path": {"about": "Structures and energies here are r²SCAN's as relaxed, before the final single points, and energies count from form A. A letter stands for all of a form's copies by symmetry, and a hop may be taken either way. Up to five of the lowest forms are listed, with those on the path. Other atoms than those named may lie well off their sites.", "forms": {"A": {"r2SCAN_energy_eV": 0.0, "is": "W between the sites, which leaves two sites empty, 3.8 Å apart. Nearest to the guest are 8 Si at 2.42 to 2.57 Å and 5 Co at 2.63 to 2.69 Å."}, "B": {"r2SCAN_energy_eV": 0.28, "is": "W between the sites, which leaves two sites empty, 3.8 Å apart. Nearest to the guest are 8 Si at 2.37 to 2.54 Å and at least 4 Co at 2.68 to 2.71 Å."}, "C": {"r2SCAN_energy_eV": 0.55, "is": "W 0.7 Å from a site of Co, with a site of Co empty 3.8 Å from its own. Nearest to the guest are 8 Si at 2.39 to 2.75 Å."}, "D": {"r2SCAN_energy_eV": 0.58, "is": "W 0.6 Å from a site of Co, with a site of Co empty 3.8 Å from its own. Nearest to the guest are 8 Si at 2.38 to 2.72 Å."}, "E": {"r2SCAN_energy_eV": 0.74, "is": "W 0.6 Å from a site of Co, with a site of Co empty 3.8 Å from its own. Nearest to the guest are 8 Si at 2.38 to 2.63 Å."}, "F": {"r2SCAN_energy_eV": 1.88, "is": "W between the sites, which leaves two sites empty, 3.8 Å apart. Nearest to the guest are 8 Si at 2.36 to 2.51 Å and at least 4 Co at 2.67 to 2.71 Å."}}, "hops": [{"hop": 1, "between": ["A", "F"], "largest_moves": "Co by 2.6 Å", "r2SCAN_energies_along_it_eV": [0.0, 0.28, 1.29, 2.31, 2.74, 2.54, 2.16, 1.98, 1.88], "is_the_highest": true}, {"hop": 2, "between": ["C", "A"], "largest_moves": "W by 1.9 Å", "r2SCAN_energies_along_it_eV": [0.55, 0.95, 1.68, 1.17, 0.28, 0.0]}, {"hop": 3, "between": ["C", "B"], "largest_moves": "W by 2.6 Å", "r2SCAN_energies_along_it_eV": [0.55, 0.59, 0.72, 0.74, 1.28, 2.56, 1.87, 0.59, 0.28]}], "a_sequence_of_hops_that_repeats": [1, 1, 2, 3, 3, 2], "at_the_highest_saddle": "Nearest to the guest are 8 Si at 2.41 to 2.59 Å and 5 Co at 2.68 to 2.86 Å."}, "r2SCAN_as_relaxed_by_sites_in_the_supercell_eV": {"96": 2.74}, "structures": {"about": "The cells are the host's r²SCAN ones. The atoms are those within 4.5 Å of the guest, in Å from it, as r²SCAN relaxed them. The saddle needn't lie beside the lowest form.", "space_group": "Fm-3m (225)", "conventional_cell_ang": [[5.315, 0.0, 0.0], [0.0, 5.315, 0.0], [0.0, 0.0, 5.315]], "supercell_ang": [[0.0, -10.63, 0.0], [-10.63, 0.0, 0.0], [0.0, 0.0, -10.63]], "lowest_form": ["W 0.00 0.00 0.00", "Si 1.48 1.40 1.31", "Si -1.40 -1.48 1.31", "Si 1.47 -1.47 1.27", "Si -1.40 1.40 -1.50", "Si -1.41 -1.45 -1.49", "Si 1.45 1.41 -1.49", "Si 1.45 -1.45 -1.50", "Si -1.50 1.50 1.45", "Co -2.63 0.00 -0.05", "Co 0.00 2.63 -0.05", "Co 0.02 -0.02 -2.69", "Co 0.02 -2.69 -0.10", "Co 2.69 -0.02 -0.10", "Si -1.28 1.28 3.81", "Si -1.28 -1.37 3.91", "Si 1.37 1.28 3.91", "Si 1.34 -1.34 3.92", "Si -3.98 1.32 1.24", "Si -1.32 3.98 1.24", "Si 1.36 3.99 1.24", "Si -3.99 -1.36 1.24", "Si 4.03 1.30 1.23", "Si -1.30 -4.03 1.23", "Si -3.98 1.30 -1.42", "Si -1.30 3.98 -1.42", "Si -3.98 -1.35 -1.40", "Si 1.35 3.98 -1.40", "Si 4.05 -1.34 1.25", "Si 1.34 -4.05 1.25", "Si -1.30 1.30 -4.07", "Si 4.04 1.32 -1.42", "Si -1.32 -4.04 -1.42", "Si 1.36 -4.03 -1.42", "Si 4.04 -1.36 -1.42", "Si 1.35 -1.35 -4.06", "Si -1.31 -1.34 -4.08", "Si 1.34 1.31 -4.08"], "highest_saddle": ["W 0.00 0.00 0.00", "Si -1.44 1.19 -1.51", "Si 1.65 0.88 1.53", "Si 1.51 1.17 -1.49", "Si -1.42 -1.55 1.32", "Si 1.49 -1.59 1.27", "Si -1.65 1.19 1.54", "Si -1.41 -1.55 -1.46", "Si 1.45 -1.56 -1.47", "Co -2.68 -0.15 -0.05", "Co 0.02 -0.19 -2.70", "Co 0.02 -2.74 -0.04", "Co 2.75 -0.22 -0.09", "Co 0.13 2.46 1.44", "Si -1.35 1.14 3.90", "Si -1.32 3.87 -1.43", "Si -1.52 3.86 1.28", "Si 1.38 3.87 -1.40", "Si -4.03 1.17 1.24", "Si 1.38 1.14 3.99", "Si -1.30 -1.49 3.92", "Si 4.05 1.17 1.23", "Si -4.00 1.17 -1.42", "Si 1.37 -1.45 3.92", "Si -1.31 1.14 -4.05", "Si 1.35 1.16 -4.05", "Co 2.62 2.49 2.59", "Si 4.05 1.17 -1.41", "Si -3.99 -1.51 1.27", "Si -3.98 -1.49 -1.41", "Si 1.57 4.01 1.24"]}, "warnings_in_any_run_including_those_set_aside": {"cutoff_below_recommended": "The cutoff of 420 eV is below the recommended 500 eV.", "neb_end_point": "The last end point is at least 0.165 eV higher than another geometry on the same side of the energy maximum, so the barrier from this end point is underestimated."}, "run_times": ["a stretch of the search, which is many r²SCAN relaxations and elastic bands, in our DFT code, 4 runs (95 atoms): 3,168 to 6,873 s each on 16 vCPUs (AMD EPYC).", "r²SCAN single point, at the higher cutoff and on the finer mesh, in our DFT code, 5 runs (95 atoms): 251 to 345 s each on 16 vCPUs (AMD EPYC)."]}